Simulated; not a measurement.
{"formula": "C6H5Cl2NaO4S", "space_group": "P2_1/c", "property": "orbital make-up of the electronic states", "method": {"name": "r²SCAN+rVV10, with Löwdin's projections of the states", "program": "our DFT code", "known_error": "In our tests on 61 crystals, our DFT code and VASP agreed within 0.05 eV on a centre and 1 point on a share nine times in ten, but another choice of orbitals often changes a share by 10 to 60% of itself, and typically moves a centre by 0.1 eV, or by 0.3 for an early metal's d and 0.7 for a metal's p."}, "notes": ["Our DFT code projects the states on free atoms' orbitals, made orthogonal by Löwdin's method, and our own script averages over energy, so counts and shares are approximate.", "A shell's centre is the mean energy of the middle 80% of its filled states, over all its element's atoms, and its marks are the means around their 10% and 90% points. Its count includes its share of the bonds, so a formally empty shell has one too.", "Energies are from the valence-band top, and states are counted down to −12 eV. A shell may have gaps between its marks, so its centre is a mean and needn't be a level. Weight in a distant band can pull a mark far out, and the centre too.", "The shares of the highest filled and the lowest empty state are means over any states that are degenerate with them. Those within 0.3 eV can differ, since a flatter band nearby can outweigh that state.", "The rest of the states lies in shells that aren't named, such as most elements' outer s, or in no orbital, as between the atoms. Most metals' empty p shells aren't projected on, so their neighbours' counts and shares take in part of that weight.", "The remaining notes are on the crystal's structure and ground state.", "The gap in r²SCAN+rVV10 is typically 20 to 30% too narrow, by our tests."], "caution": "Some of these results are doubtful; see the notes after them.", "values": {"filled_shells": {"H 1s": {"electrons_per_atom": 0.6, "centre_eV": -5.93, "lower_mark_eV": -9.4, "upper_mark_eV": -3.6}, "C 2p": {"electrons_per_atom": 2.8, "centre_eV": -4.7, "lower_mark_eV": -9.4, "upper_mark_eV": -0.7}, "O 2p": {"electrons_per_atom": 4.9, "centre_eV": -3.08, "lower_mark_eV": -6.8, "upper_mark_eV": -0.9}, "S 3p": {"electrons_per_atom": 1.5, "centre_eV": -6.65, "lower_mark_eV": -10.5, "upper_mark_eV": -4.4}, "Cl 3p": {"electrons_per_atom": 5.0, "centre_eV": -2.86, "lower_mark_eV": -6.2, "upper_mark_eV": -0.9}}, "shares_within_0.3_eV_of_the_valence_band_top_percent": {"C 2p": 58, "Cl 3p": 37, "O 2p": 4, "the rest": 1}, "shares_within_0.3_eV_of_the_conduction_band_bottom_percent": {"C 2p": 85, "O 2p": 4, "S 3p": 2, "Cl 3p": 2, "the rest": 7}, "shares_of_the_highest_filled_state_percent": {"C 2p": 60, "Cl 3p": 37, "O 2p": 2, "the rest": 1}, "shares_of_the_lowest_empty_state_percent": {"C 2p": 86, "O 2p": 4, "S 3p": 1, "Cl 3p": 1, "H 1s": 1, "the rest": 7}}, "structure": {"cell": {"a": 16.934, "b": 5.42, "c": 10.642, "beta": 105.64}, "sites": [["Na", "4e", 0.0805, 0.1006, 0.2156], ["H", "4e", 0.0661, 0.1537, 0.9218], ["H", "4e", 0.0855, 0.5738, 0.3496], ["H", "4e", 0.2603, 0.6681, 0.7503], ["H", "4e", 0.408, 0.1355, 0.1158], ["H", "4e", 0.4781, 0.1091, 0.8074], ["C", "4e", 0.2534, 0.5332, 0.1156], ["C", "4e", 0.2933, 0.6824, 0.2198], ["C", "4e", 0.296, 0.162, 0.5784], ["C", "4e", 0.3739, 0.6306, 0.2869], ["C", "4e", 0.3766, 0.2117, 0.6466], ["C", "4e", 0.4159, 0.0665, 0.7522], ["O", "4e", 0.05, 0.0706, 0.8373], ["O", "4e", 0.1058, 0.1395, 0.5616], ["O", "4e", 0.1258, 0.6996, 0.6058], ["O", "4e", 0.1395, 0.63, 0.9012], ["S", "4e", 0.1472, 0.5872, 0.04], ["Cl", "4e", 0.2518, 0.1516, 0.9469], ["Cl", "4e", 0.4213, 0.6908, 0.9216]], "relaxed_in": "r²SCAN+rVV10", "starting_structure": "a measured one from the Crystallography Open Database"}, "ground_state": {"method": "r²SCAN+rVV10", "program": "our DFT code", "energy_above_hull_meV_per_atom": 225, "magnetic_order": "none"}, "notes_on_the_results": {"notes": ["What a shell has below the lowest energy that is counted, as in the 2s bands of N, O and F, is left out, so its count can be short. That limit may run through a band here, so the marks and centres of S 3p may depend on it."]}, "run_times": {"this_property": ["Our DFT code, r²SCAN+rVV10 single point with density of states (76 atoms, 45 k-points, 240-point k-mesh for the density of states): 4.0 min on 16 vCPUs (AMD EPYC)."]}}